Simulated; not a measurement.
{"formula": "TaS2", "space_group": "R-3m", "property": "dilute substitutional solute", "of": {"solute": "Cu"}, "method": {"name": "r²SCAN+rVV10 supercell, relaxed in a fixed cell and corrected for its strain", "program": "dft", "known_error": "In pure non-magnetic metals, plain r²SCAN missed 22 measured heats of solution by 0.13 eV on average and up to 0.5, 32 changes of volume by 0.6 Å³ and up to 3.8, with transition metals' the worst, and 18 bindings with a vacancy by 0.07 eV and up to 0.2, and all three heats at saturation were 0.3 to 0.7 eV too high; no compound was checked."}, "notes": ["One atom of Cu took the place of one of Ta or S in a supercell of 54 atoms that repeats every 10.1 Å, and the atoms were relaxed in the fixed cell. Each of three unlike sites was calculated.", "An element's sites are numbered in the order in which the structure lists them.", "The values leave out spin–orbit coupling."], "values": {"heat_of_solution_from_its_element_eV": null, "heat_of_solution_at_saturation_eV": null, "change_of_volume_Å3_per_solute_atom": null}, "structure": {"cell": {"a": 3.365, "c": 36.176}, "sites": [["Ta", "6c", 0, 0, 0.0824], ["S", "6c", 0, 0, 0.2089], ["S", "6c", 0, 0, 0.3738]], "relaxed_in": "r²SCAN+rVV10", "starting_structure": "a calculated one from the Materials Project"}, "ground_state": {"method": "r²SCAN+rVV10", "program": "dft", "energy_above_hull_meV_per_atom": 26, "magnetic_order": "none"}, "notes_on_the_results": {"notes": ["With the Cu on Ta, a check fails. The crystal itself has a lower form, into which the defect lets it relax. With the atom put back, the supercell of 54 atoms relaxes to 6 meV per atom under the crystal, or 0.31 eV in all. There Ta has moved furthest, by 0.19 Å, and to within 0.1 Å the space group is C2/m. In a metal, so small a gain may come from the sampling of k-points. So the numbers below are only as calculated, and none counts as a value.", "Its heat of solution on Ta is 0.08 eV, counted from fcc Cu (space group Fm-3m). That is for the growth of the host that favours the solute most, with a chemical potential, counted from the element at 0 K, of −3.05 eV for Ta, in equilibrium with solid TaS₃ from the Materials Project and solid Ta₂₇S₅₀ from the Materials Project. The heat would be 2.74 eV on S2 and 2.89 eV on S1, in the growth that favours each. At saturation the heat on Ta is 0.81 eV, with chemical potentials, counted from the elements at 0 K, of −0.72 eV for Cu and −3.05 eV for Ta, in equilibrium with solid TaS₃ from the Materials Project, solid Ta₂₇S₅₀ from the Materials Project and solid CuTaS₃ from the Materials Project. The higher the heat at saturation, the less dissolves.", "With the Cu on Ta, relaxing moves the nearest atoms: 6 S by between 0.03 Å inwards and 0.16 Å outwards. The Cu ends 0.52 Å off the site, and as nearest neighbours has 3 S at 2.26 to 2.34 Å. By the cell's stress and the host's bulk modulus, each atom of Cu would swell the crystal by 4.7 Å³, or 24% of a mean atom's volume. The solute is set against the supercell relaxed without it, which lies 0.31 eV under the undistorted crystal. The Cu has next to no moment.", "With the Cu on S2, a check fails. The crystal itself has a lower form, into which the defect lets it relax. With the atom put back, the supercell of 54 atoms relaxes to 6 meV per atom under the crystal, or 0.31 eV in all. There Ta has moved furthest, by 0.19 Å, and to within 0.1 Å the space group is C2/m. In a metal, so small a gain may come from the sampling of k-points. With the Cu on S1, a check fails. The crystal itself has a lower form, into which the defect lets it relax. With the atom put back, the supercell of 54 atoms relaxes to 6 meV per atom under the crystal, or 0.30 eV in all. There Ta has moved furthest, by 0.19 Å, and to within 0.1 Å the space group is P-1. In a metal, so small a gain may come from the sampling of k-points. That bears only on a much dearer site's figure.", "No site between the atoms was calculated. Each cell was relaxed again after the Cu had been pushed 0.3 Å off its place, so that no symmetry could hold it. That gained no more than 0.02 eV. A lower form may still have been missed. Zero-point motion and the entropy of vibrations are left out.", "The remaining notes are on the crystal's structure and ground state.", "The crystal lies 26 meV per atom above another structure of this formula, a measured one (COD 9007815) in space group P6_3/mmc."]}, "run_times": {"this_property": ["Choice of a supercell: 5 s on 16 vCPUs (AMD EPYC).", "r²SCAN+rVV10 single point, 3 runs (6 atoms, 1,296 k-points): 25 to 29 s each on 4 vCPUs (AMD EPYC), summing to 81 s.", "r²SCAN+rVV10 single point, 9 runs (54 atoms): from 62 s (18 k-points, spin-polarised) to 5.3 min (144 k-points) on 16 vCPUs (AMD EPYC), summing to 24 min.", "r²SCAN+rVV10 relaxation in a fixed cell, 9 runs (54 atoms, 18 k-points): from 56 s (5 steps) to 2.0 min (13 steps) on 16 vCPUs (AMD EPYC), summing to 14 min.", "Together these used 10 vCPU-hours.", "Its runs, timed or not, include those on the perfect crystal, but not any shared ones behind its elements' energies and its competing phases."]}}